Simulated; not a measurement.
{"formula": "WCoP", "space_group": "P2_1/m", "property": "plasma frequency and Fermi velocity", "method": {"name": "r²SCAN", "program": "The DFT code and BoltzTraP2 26.3.1", "known_error": "In our tests on 28 metals, its plasma frequencies missed the measured ones by 13% in the median and were mostly too high, most of all in the magnets Fe and FeSn, at 1.7 and 2.6 times the measured."}, "notes": ["BoltzTraP2 interpolated the bands from 1885 irreducible k-points. The sums over the Fermi surface are at 300 K, without spin–orbit coupling. The plasma frequency is Drude's, unscreened. All electrons are taken to have one mean free path λ, which isn't calculated. Correlations that make electrons heavier are left out.", "The remaining notes are on the crystal's structure and ground state.", "r²SCAN puts the magnetic metals Cr, Fe and Co too low in energy beside many of their compounds, so one that has been made can seem unstable, most of all where that element is among its competing phases."], "caution": "The crystal's structure or ground state is in some doubt; see the notes after the results.", "structure": {"cell": {"a": 5.792, "b": 3.759, "c": 9.912, "beta": 90.13}, "sites": [["W", "2e", 0.0324, 0.25, 0.2153], ["W", "2e", 0.5364, 0.25, 0.1158], ["W", "2e", 0.6465, 0.25, 0.4156], ["Co", "2e", 0.0164, 0.25, 0.5867], ["Co", "2e", 0.1391, 0.25, 0.9558], ["Co", "2e", 0.637, 0.25, 0.7104], ["P", "2e", 0.2412, 0.25, 0.415], ["P", "2e", 0.2712, 0.25, 0.7485], ["P", "2e", 0.7648, 0.25, 0.9183]], "relaxed_in": "r²SCAN", "starting_structure": "a calculated one from the Alexandria database"}, "values": {"plasma_frequency_eV": 1.84, "rms_fermi_velocity_1e5_m_per_s": 2.01, "resistivity_times_mean_free_path_1e-16_ohm_m2": 31.7, "lowest_plasma_frequency_eV": 1.44, "highest_plasma_frequency_eV": 2.39, "resistivity_times_mean_free_path_along_best_axis_1e-16_ohm_m2": 19.7, "resistivity_times_mean_free_path_along_worst_axis_1e-16_ohm_m2": 49.2}, "ground_state": {"method": "r²SCAN", "program": "dft", "energy_above_hull_meV_per_atom": 22, "magnetic_order": "none"}, "notes_on_the_results": {"notes": ["The plasma frequency is 2.39 eV along b, 1.55 along c and 1.44 along a, with a root mean square of 1.84. On their own k-mesh, these sums have 0.38 states per eV and atom at the Fermi level.", "The resistivity times λ is 19.7 × 10⁻¹⁶ Ω m² along b, 42.3 at 14° from the normal to the ab plane and 49.2 at 14° from a, with a harmonic mean of 31.7.", "The remaining notes are on the crystal's structure and ground state.", "Another structure of this formula, one from the Materials Project in space group Pnma, lies 14 meV per atom below the crystal."]}, "run_times": {"this_property": ["r²SCAN single point with band energies, 8 runs (18 atoms, 210 k-points): from 24 s (bands at 95 k-points) to 67 s (bands at 320 k-points) on 16 vCPUs (Intel Xeon), summing to 6.7 min.", "BoltzTraP2, band interpolation and Boltzmann transport, 4 runs (18 atoms, 8 bands): from 4 s (267 irreducible k-points) to 16 s (1,885 irreducible k-points) on 4 vCPUs (Intel Xeon), summing to 31 s.", "Together these used 1.8 vCPU-hours."]}}